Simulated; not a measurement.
{"formula": "SrGa2Si2O8", "space_group": "C2/c", "property": "point defect", "of": {"defect": "N on O's site", "site": ["O", "8f", 0.059, 0.3743, 0.9977]}, "method": {"name": "r²SCAN supercell at one k-point, searched from several starting structures in PBEsol, corrected for its size, and set against HSE06's band edges", "program": "VASP 6.6.1, with our DFT code for the band edges and the permittivity, and pydefect 0.10.1 for the correction", "known_error": "Twenty-four acceptors' levels were 0.26 eV from measured ones on average, and mostly too deep; formation energies were 0.5 eV off for Schottky and Frenkel pairs, nearly all in halides, and a like calculation of neutral oxygen vacancies was 0.8 eV off."}, "notes": ["Only the nearest neighbours are listed, so longer bonds may be left out.", "The remaining notes are on the crystal's structure and ground state.", "A real form can lie above another if it is made at high pressure or temperature. DFT can also misrank two forms, as r²SCAN puts rutile above anatase, and hcp Co above bcc.", "The gap in r²SCAN is typically 20 to 30% too narrow, by our tests."], "caution": "Some of these results are doubtful; see the notes after them.", "values": {"stable_charges": null, "transition_levels": null, "formation_energy_with_fermi_level_at_valence_band_top_eV": null, "formation_energy_with_fermi_level_in_mid_gap_eV": null}, "structure": {"cell": {"a": 13.253, "b": 13.169, "c": 8.504, "beta": 99.93}, "sites": [["Sr", "8f", 0.1842, 0.2463, 0.1993], ["Ga", "8f", 0.0799, 0.3735, 0.5242], ["Ga", "8f", 0.1301, 0.0713, 0.8804], ["Si", "8f", 0.0792, 0.1396, 0.508], ["Si", "8f", 0.1444, 0.4215, 0.9021], ["O", "8f", 0.0439, 0.1339, 0.9973], ["O", "8f", 0.059, 0.3743, 0.9977], ["O", "8f", 0.1076, 0.2503, 0.4405], ["O", "8f", 0.1189, 0.0647, 0.3795], ["O", "8f", 0.1356, 0.4568, 0.392], ["O", "8f", 0.1414, 0.1267, 0.6884], ["O", "8f", 0.1474, 0.3712, 0.729], ["O", "8f", 0.2503, 0.3751, 0.0061]], "relaxed_in": "r²SCAN", "starting_structure": "a measured one from the Crystallography Open Database"}, "ground_state": {"method": "r²SCAN", "program": "our DFT code", "energy_above_hull_meV_per_atom": 19, "magnetic_order": "none"}, "notes_on_the_results": {"notes": ["Charges from +3 to −1 were calculated, in a supercell of 104 atoms whose images lie 11.8 Å apart. There, at one mean-value k-point, away from Γ, VASP relaxed 16 defect structures with PBEsol, and then, with r²SCAN, the best at each charge that the defect held. A relaxation stops, often at its first step in the second functional, once it is predicted to gain under 4 meV more in the first or 8 meV in the second, and that gain is counted. One that runs out of steps may have up to 50 meV left. The size correction (after Kumagai and Oba) uses a static permittivity of 5.7 to 10.9 by axis. Of three sites it is on the one that is lowest at a charge of −1, by 0.40 and 0.45 eV in PBEsol. Its other charges were started only there, and on another site its levels may differ. Of the eight sites that O has, only three were calculated.", "The band edges are HSE06's, by our DFT code, 5.9 eV apart. Aligned by the mean electrostatic potential, HSE06's valence-band top lies 0.83 eV below r²SCAN's, and its conduction-band bottom 0.37 eV above r²SCAN's, whose gap is 4.66 eV with the supercell's settings. Unless it is said below, a deep level stays put while those edges move, so its depth changes by that edge's shift.", "The defect's levels aren't settled, since at a charge of +3 the whole cell rearranged. Started from the same rearrangement, the perfect supercell gains nothing that matters in PBEsol, so the rearrangement is the defect's own, and reaches too far for this cell.", "The study goes on without counting those runs of the defect, so none of the numbers below is settled. That leaves no calculated state at a charge of +3, though one there may be stable. It may lie far lower, so any formation energy below may be far too high, and any charge beyond those that were calculated is a guess. As the Fermi level rises through the gap, the defect's charge goes from +2 to 0, then −1. (+2/0) lies 1.53 eV above the valence-band top and 4.33 eV below the conduction-band bottom. It takes more than one electron at once (negative U), and there the charge +1 lies 0.20 eV higher. (0/−1) lies 2.67 eV above the valence-band top and 3.19 eV below the conduction-band bottom. A missing state could only deepen the acceptor level.", "At a charge of −1, it has 1 Si at 1.68 Å and 2 Ga at 1.83 to 2.10 Å, where O had 1 Si at 1.63 Å and 1 Ga at 1.82 Å, and lies 0.9 Å off the site. At a charge of 0, with one unpaired electron and 75% of the atoms' spin on one N, it has 1 Si at 1.74 Å and 2 Ga at 1.90 to 2.21 Å, where O had 1 Si at 1.63 Å and 1 Ga at 1.82 Å, and lies 1.0 Å off the site. At a charge of +2, with one unpaired electron and 89% of the atoms' spin on one N and one O, it has 1 O at 1.36 Å and 1 Ga at 1.99 Å, where O had 1 Si at 1.63 Å and 1 Ga at 1.82 Å (of which 1 Si is now 1.84 Å away), and lies 0.8 Å off the site, and 2 O atoms have moved 0.8 to 1.1 Å towards the defect's site.", "Formation energy, not settled: 2.60 eV with the Fermi level in mid-gap (−0.20 eV at the valence-band top and −0.33 eV at the conduction-band bottom), under the conditions of growth that favour the defect most, with chemical potentials, counted from the elements at 0 K, of −1.03 eV for N and −3.32 eV for O, in equilibrium with N₂ gas at 1000 K and 1 bar, solid SiO₂ from the Materials Project, solid SrSiO₃ from the Materials Project and solid GaN from the Materials Project. Where the energy is below zero, the defect would form until it had moved the Fermi level.", "At a charge of 0 the defect can capture an electron from the conduction-band bottom, which frees 3.19 eV. Its luminescence isn't settled, since its levels aren't, so these numbers are only for information. The atoms then move, by 5.3 amu^½ Å in mass-weighted distance, and give 1.35 eV to phonons, so the emission peaks at 1.84 eV. Of that relaxation, 0.43 eV is the correction for the cell's size, mostly for the ions' polarisation beyond it. The motion and its forces are only those within the cell. By the forces that set off that motion, the phonons' mean energy is 69 meV, and so the Huang–Rhys factor is 20. That makes the band 0.72 eV wide at half its height in the cold, and 0.77 eV at 300 K. The two states' parabolas cross 0.62 eV up, which is the classical barrier to capture without light. Any error in HSE06's gap passes into these energies.", "At a charge of +3 at least one starting structure didn't settle, or rearranged the whole cell, and is left out.", "These further numbers aren't settled. A state at a charge of +3 isn't counted, since the whole cell rearranged. If it is counted, then by r²SCAN's own states, at +3, +2, +1, 0 and −1, (+3/+2) lies 0.15 eV above the valence-band top.", "The remaining notes are on the crystal's structure and ground state.", "The crystal lies 19 meV per atom above another structure of this formula, one from the Materials Project in space group P2_1/c."]}, "run_times": {"this_property": ["Our DFT code, r²SCAN single point (52 atoms, 18 k-points): 10 s on 16 vCPUs (AMD EPYC).", "Our DFT code, HSE06 single point (52 atoms, 8 k-points): 2.1 min on 32 vCPUs (AMD EPYC).", "Our DFT code, r²SCAN single point with band energies (52 atoms, 36 k-points, bands at 4 k-points): 16 s on 16 vCPUs (AMD EPYC).", "Our DFT code, r²SCAN DFPT Γ-point phonons, permittivity and Born charges with their ground state (52 atoms, 18 k-points, further k-points of its own for the field's response): 3.8 min on 16 vCPUs (AMD EPYC).", "pydefect, finite-size charge corrections, 20 runs: 2 to 4 s each on 4 vCPUs (AMD EPYC), summing to 53 s.", "Its runs, timed or not, include those on the perfect crystal, and any on an element, but not those behind its hull of competing phases."]}}